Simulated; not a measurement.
{"formula": "CrAuSn4", "space_group": "P4/mcc", "property": "Mössbauer parameters", "of": {"nucleus": "119Sn"}, "method": {"name": "r²SCAN", "program": "dft", "known_error": "In our tests its isomer shifts missed 27 measured ones by 0.12 mm/s on average, and its splittings were typically a quarter off, and too large for tin(II)."}, "notes": ["The parameters are for atoms at rest. Velocities are for the γ ray of 23.87 keV. The splitting has the sign of eQVzz, for the excited level's tabulated quadrupole moment Q of −132 mb (Stone, IAEA, INDC(NDS)-0833, 2021).", "The hyperfine field rests on the calculated magnetic order, leaves out its orbital and dipolar parts, and isn't given as a value. At Sb in Pd₂MnSb it was 15% too large (Phys. Rev. C 13, OSTI 7362589).", "The isomer shift is against CaSnO₃ or SnO₂, from the density at the nucleus by a straight line that is fitted to the measured shifts of 27 sites. How well it ranks similar crystals hasn't been tested.", "Spin–orbit coupling is left out, which can move the gradients at and beside Au and Sn. In our tests it moved some heavy elements' by next to nothing, and Bi's in Bi₂Se₃ by over half.", "The gradients are those of the magnetic state, whose order, uneven filling of the orbitals or slight distortion can give a site a gradient or an asymmetry that the structure's symmetry forbids.", "The remaining notes are on the crystal's structure and ground state.", "r²SCAN puts the magnetic metals Cr, Fe and Co too low in energy beside many of their compounds, so one that has been made can seem unstable, most of all where that element is among its competing phases. r²SCAN puts grey tin, the reference for Sn, about 0.1 eV per atom too far below white tin, the metal (against the real difference in Mehl et al., arXiv:2010.07168). So a metal's formation energy can be about 0.1 eV too high for each Sn atom, as our fit to measured intermetallics also finds, with a wide scatter. That changes its energy above the hull only where elemental Sn is a competing phase.", "r²SCAN can give a metal moments that are too large, or that the real one lacks, and can choose the wrong order."], "values": {"sites": {"Sn": {"isomer_shift_mm_per_s": 2.4, "quadrupole_splitting_mm_per_s": 1.04, "Vzz_1e21_V_per_m2": -12.5, "asymmetry": 0.12, "Vzz_axis": "at right angles to c", "contact_hyperfine_field_T": null}}}, "structure": {"cell": {"a": 6.874, "c": 5.74}, "sites": [["Cr", "2a", 0, 0, 0.25], ["Au", "2d", 0.5, 0.5, 0], ["Sn", "8m", 0.1358, 0.3286, 0]], "relaxed_in": "r²SCAN", "starting_structure": "a calculated one from the Alexandria database"}, "ground_state": {"method": "r²SCAN", "program": "dft", "energy_above_hull_meV_per_atom": 89, "magnetic_order": "antiferromagnetic"}, "notes_on_the_results": {"notes": ["At Sn the calculation gives a contact hyperfine field of zero.", "By Löwdin's projections, Sn's valence shell holds 1.58 s and 2.53 p electrons, of which the p orbital along the axis of Vzz holds 0.95 electrons, and the two across it 0.79 each on average. These counts move charge from anions to cations, so they compare only between sites with like neighbours, and to about 0.03 electron. In our tests an imbalance of under 0.2 electron followed the gradient poorly. In a few test crystals an s electron was worth about +3.6 mm/s of shift, and a p electron −0.4."]}, "run_times": {"this_property": ["r²SCAN single point with electric field gradients, 2 runs (12 atoms, spin-polarised): 42 s (300 k-points) and 76 s (686 k-points) on 16 vCPUs (AMD EPYC).", "r²SCAN single point (12 atoms, 300 k-points, spin-polarised): 47 s on 16 vCPUs (AMD EPYC).", "Together these used 44 vCPU-minutes."]}}